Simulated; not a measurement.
{"formula": "Ni13Rh2", "space_group": "P-1", "property": "Bader charges", "method": {"name": "r²SCAN, with Bader's analysis of the density", "program": "our DFT code", "known_error": "In our tests on over 100 crystals, our DFT code's and VASP's mean charges of an element differed by 0.01 e in the median, and by about 0.3 e at most, in perchlorates, where our DFT code's match a calculation with all the electrons."}, "notes": ["A Bader charge is not an oxidation state: in a salt it's usually smaller, and in an alloy it also counts how the atoms share the space.", "Our own script averages the atoms' charges, and gives any maximum of the density on a bond between two like atoms of a non-metal or metalloid to those atoms.", "Electrons between the atoms, as in an electride, count as an atom's unless the density has a maximum there.", "The remaining notes are on the crystal's structure and ground state.", "r²SCAN can give a metal moments that are too large, or that the real one lacks, and can choose the wrong order."], "caution": "The crystal's structure or ground state is in some doubt; see the notes after the results.", "structure": {"cell": {"a": 4.33, "b": 6.132, "c": 6.624, "alpha": 108.18, "beta": 96.28, "gamma": 89.92}, "sites": [["Ni", "1a", 0, 0, 0], ["Ni", "2i", 0.136, 0.2722, 0.8081], ["Ni", "2i", 0.2018, 0.405, 0.1969], ["Ni", "2i", 0.2727, 0.5352, 0.6033], ["Ni", "2i", 0.3339, 0.6674, 0.9981], ["Ni", "2i", 0.4007, 0.7958, 0.3941], ["Ni", "2i", 0.4679, 0.9355, 0.805], ["Rh", "2i", 0.0687, 0.1383, 0.3986]], "relaxed_in": "r²SCAN", "starting_structure": "a calculated one from the Alexandria database"}, "values": {"mean_charges_e": {"Ni": 0.05, "Rh": -0.3}, "mean_basin_volumes_Å3": {"Ni": 10.6, "Rh": 14.1}}, "ground_state": {"method": "r²SCAN", "program": "our DFT code", "energy_above_hull_meV_per_atom": 7, "magnetic_order": "ferromagnetic"}, "notes_on_the_results": {"notes": ["The remaining notes are on the crystal's structure and ground state.", "The ground state leaves out spin–orbit coupling, which is strong on Rh, and can change or remove the moments, and with them the order and any gap."]}, "run_times": {"this_property": ["Our DFT code, r²SCAN single point with Bader charges (15 atoms, 560 k-points, spin-polarised): 3.6 min on 16 vCPUs (AMD EPYC)."]}}